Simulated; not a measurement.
{"formula": "Ca2H3B5O11", "space_group": "C2", "property": "relaxed structure and formation energy", "method": {"name": "r²SCAN", "program": "dft", "known_error": "On oxides and halides in our tests, it missed measured formation enthalpies by 0.07 eV per atom and volumes by 1% on average. Its competing phases and elements may have used any of our builds. Put on one zero, their energies agreed within 0.13 meV per atom in nine of ten, but about one magnetic run in fifty ended in another state."}, "notes": ["A learned potential took the relaxation's first steps, and DFT finished it. No distortion of lower symmetry was looked for, except any that an order of spins or orbitals brings, so the crystal may be unstable against one.", "The hull is built from a list of measured and predicted phases of these elements, in the same method. Most of those were relaxed by a learned potential and then loosely by DFT, which in a few left the potential's cell as it was.", "A label such as H1 counts that element's sites, in the structure's order.", "The formation energy is relative to fcc Ca, H₂ molecules, α-rhombohedral B and O₂ molecules.", "The gap in r²SCAN is typically 20 to 30% too narrow, by our tests."], "values": {"formation_energy_eV_per_atom": -2.499, "energy_above_hull_meV_per_atom": 5, "cohesive_energy_eV_per_atom": 5.99, "band_gap_eV": 6.18, "gap_is_direct": false, "least_direct_gap_eV": 6.37, "density_g_per_cm3": 2.69, "volume_Å3_per_atom": 9.2, "magnetic_order": "none", "dimensions_of_bonding": 3, "is_polar": true, "nearest_neighbours_Å": {"H–O": 0.97, "B–O": 1.36, "Ca–O": 2.45}, "neighbours": {"Ca": "9 O (8 at 2.45 to 2.58 and 1 at 2.96 Å)", "H1": "2 O at 1.22 Å (178° apart)", "H2": "1 O at 0.97 Å, facing 1 O at 2.17 Å (O–H···O 149°)", "B1 and B2": "4 O at 1.45 to 1.50 Å", "B3": "3 O (1 at 1.36 and 2 at 1.37 Å)", "O1 and O2": "2 B at 1.45 Å (116 to 122° apart) and 2 Ca at 2.56 to 2.58 Å", "O3": "2 H at 0.97 and 1.22 Å (104° apart) and 2 Ca at 2.46 and 2.47 Å (Ca–O–Ca 106°)", "O4": "2 B at 1.36 and 1.49 Å (123° apart) and 2 Ca at 2.57 and 2.96 Å", "O5 and O6": "2 B at 1.37 to 1.50 Å (118 to 121° apart) and 1 Ca at 2.45 to 2.49 Å"}, "shortest_distances_of_other_pairs_Å": {"Ca–B": 2.85, "Ca–Ca": 3.94}, "lowest_mixture_of_other_formulas": [{"formula": "CaB3O4(OH)3", "space_group": "P2_1/c", "share_of_atoms": 0.667, "formation_energy_eV_per_atom": -2.289, "structure_is_from": "the Materials Project"}, {"formula": "CaB2O4", "space_group": "Pccn", "share_of_atoms": 0.333, "formation_energy_eV_per_atom": -2.935, "structure_is_from": "the Materials Project"}], "energy_above_that_mixture_meV_per_atom": 5}, "measured": ["Measured on Ca2B5O9(OH)(H2O) (tyretskite, P-1): density 2.59 g/cm³ (from cell, X-ray)."], "structure": {"cell": {"a": 10.096, "b": 7.736, "c": 6.181, "beta": 126.83}, "sites": [["Ca", "4c", 0.2108, 0, 0.9283], ["H", "2a", 0, 0.7306, 0], ["H", "4c", 0.0027, 0.6964, 0.2802], ["B", "2b", 0, 0.3835, 0.5], ["B", "4c", 0.0708, 0.2081, 0.2514], ["B", "4c", 0.23, 0.4679, 0.4787], ["O", "2a", 0, 0.1169, 0], ["O", "4c", 0.0575, 0.289, 0.7445], ["O", "4c", 0.0782, 0.7278, 0.9075], ["O", "4c", 0.1466, 0.0741, 0.468], ["O", "4c", 0.1436, 0.496, 0.5812], ["O", "4c", 0.1944, 0.3366, 0.3036]], "relaxed_in": "r²SCAN", "before_relaxation": {"source": "a calculated one from the Open Quantum Materials Database", "space_group": "C2", "cell": {"a": 10.045, "b": 7.686, "c": 6.148, "beta": 126.93}, "sites": [["Ca", "4c", 0.2115, 0, 0.9296], ["H", "2a", 0, 0.7338, 0], ["H", "4c", 0.006, 0.6986, 0.2873], ["B", "2b", 0, 0.386, 0.5], ["B", "4c", 0.0699, 0.2063, 0.2513], ["B", "4c", 0.2309, 0.4672, 0.4773], ["O", "2a", 0, 0.112, 0], ["O", "4c", 0.06, 0.2904, 0.748], ["O", "4c", 0.077, 0.7304, 0.9033], ["O", "4c", 0.1442, 0.0729, 0.4712], ["O", "4c", 0.1439, 0.4991, 0.5795], ["O", "4c", 0.1955, 0.3337, 0.3028]]}}, "notes_on_the_results": {"notes": ["Through its 9 O, Ca shares a face with 1 B, edges with 3 Ca and 2 B, and corners with 1 Ca and 7 B. Through its 4 O, B1 shares edges with 2 Ca, and corners with 2 Ca and 4 B (B–O–B 116 to 121°). Through its 4 O, B2 shares a face with 1 Ca, and corners with 4 Ca and 4 B (B–O–B 116 to 123°). Through its 3 O, B3 shares an edge with 1 Ca, and corners with 2 Ca and 3 B (B–O–B 118 to 123°).", "Another structure of this formula, one from the Materials Project in space group Cc, lies 19 meV per atom above the crystal.", "No moments survive from a start with parallel spins.", "The band gap is indirect, from the zone-boundary point k = (0, 0, 0.5) to Γ. The least direct gap lies at Γ. Here k is in the reciprocal axes of the conventional cell."]}, "run_times": {"relaxation_and_ground_state": ["The learned potential PET-MAD, first guess at the structure, which DFT may not use (21 atoms): 13 s on 4 vCPUs (AMD EPYC).", "r²SCAN single point (21 atoms, 45 k-points, spin-polarised): 32 s on 4 vCPUs (Intel Xeon).", "r²SCAN single point (21 atoms, 192 k-points): 12 s on 16 vCPUs (Intel Xeon).", "r²SCAN relaxation (21 atoms, 45 k-points, 6 steps): 6 s on 16 vCPUs (AMD EPYC).", "r²SCAN single point with band energies (21 atoms, 45 k-points, bands at 117 k-points): 20 s on 16 vCPUs (Intel Xeon).", "r²SCAN single point with band energies (21 atoms, 45 k-points, bands at 10 k-points): 26 s on 4 vCPUs (Intel Xeon).", "Together these used 15 vCPU-minutes."]}}